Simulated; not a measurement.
{"formula": "CaLaCu2", "space_group": "Amm2", "property": "optical response and colour of a metal", "method": {"name": "r²SCAN", "program": "dft", "known_error": "In our tests on 21 metals, its reflectance near 633 nm missed the measured one by 4 percentage points in the median, but by 19 to 28 in copper, TiN and AuAl₂, and in an earlier test by 38 in VN."}, "notes": ["The spectrum is that of independent particles, without local fields or spin–orbit coupling. The free electrons' damping isn't calculated, but taken as 0.1 eV. The transitions between bands are smeared by 0.1 eV, and their lifetimes, which would smooth peaks and dips, are left out.", "A reflectance is a flat surface's at normal incidence, and the colour is that of its mirror reflection in daylight. They and ε are means over polarisations. The film is free-standing and has that mean ε, and the sunlight is AM1.5G. The sphere is far smaller than the wavelength, and a value for a range is a mean over photon energy.", "r²SCAN puts the filled d bands of Cu too high, so any transitions from them begin too low, in a true metal by some tenths of an eV. r²SCAN misplaces the f levels of La, so the transitions from or to them are unreliable.", "The lowest plasmon is taken as the first energy at which ε₁ rises through zero with an ε₂ under 2, or under 5 if that zero is sharp. The strongest peak of energy loss can lie far higher. Over 8 eV ε₁ often grazes zero, so the plasmon can be many eV wide, and another zero could have counted. Its energy hasn't been tested against measurement."], "caution": "The crystal's structure or ground state is in some doubt; see the notes after the results.", "structure": {"cell": {"a": 4.44, "b": 4.057, "c": 10.809}, "sites": [["Ca", "2a", 0, 0, 0], ["La", "2b", 0.5, 0, 0.2782], ["Cu", "2a", 0, 0, 0.702], ["Cu", "2b", 0.5, 0, 0.5771]], "relaxed_in": "r²SCAN", "starting_structure": "a calculated one from the Open Quantum Materials Database"}, "values": {"unscreened_plasma_energy_of_free_electrons_eV": 3.63, "least_unscreened_plasma_energy_over_polarisations_eV": 2.5, "polarisation_of_plasmon_and_onset": "along a", "lowest_plasmon_eV": 11.16, "interband_onset_eV": null, "reflectance_percent": {"450 nm": 47, "550 nm": 53, "633 nm": 59, "650 nm": 61}, "permittivity_at_633_nm": {"ε1": -6.0, "ε2": 9.1}, "interband_ε2": {"0.5 eV": 89, "0.75 eV": 63, "1 eV": 38, "1.25 eV": 22, "1.5 eV": 15, "2 eV": 9.0, "3 eV": 6.8, "5 eV": 4.6}, "plasmonic_quality_−ε1/ε2_at_633_nm": 0.66, "colour_CIELAB": {"L*": 78, "a*": 0, "b*": 6, "C*": 6}, "sunlight_absorbed_by_an_opaque_piece_percent": 36, "daylight_through_a_10_nm_film_percent": 41, "width_of_hyperbolic_range_eV": 0.0, "absorption_of_a_small_sphere_in_water_um2_per_um3": {"400 to 700 nm": 32, "700 to 1350 nm": 5.4}, "mean_interband_ε2_from_800_to_2500_nm": 42}, "ground_state": {"method": "r²SCAN", "program": "dft", "energy_above_hull_meV_per_atom": 33, "magnetic_order": "none"}, "notes_on_the_results": {"notes": ["The free electrons' plasma energy is 3.63 eV (4.4 along a, 3.8 along b and 2.5 along c). The plasmon is given for light polarised along a, where the crystal conducts best. That polarisation's ε₁ first rises through zero at 6.09 eV, but with an ε₂ of 2.6 that is too damped to count as a plasmon. With such a loss a zero counts only if its width is under a fifth of its energy, and this one's width is 1.86 eV. The lowest zero that is sharp, or has little loss, is the plasmon at 11.16 eV.", "For light polarised along a, the ε₂ of the transitions between bands is already over 1 at 0.3 eV, the lowest energy that is looked at, so no onset is given. A clear window, in which it stays under 1 just above the plasmon, is looked for only where the plasmon lies under 5 eV.", "At 633 nm, depending on the polarisation, it reflects 57% along a, 63% along b and 56% along c, a contrast of 7 points.", "The absorption of a small sphere of it in water has no strong, clear peak between 0.5 and 5 eV, but rises to 102 μm² per μm³ by 5 eV. The sphere's plasmon needs ε₁ near −3.5 and a small ε₂.", "From 0.3 eV, the lowest energy that is looked at, to 0.68 eV, ε₁ is negative for one polarisation and positive for another, and that is the widest of several such stretches. But to count as hyperbolic it has to be larger in size than ε₂ in both, and no such range is 0.05 eV wide. Within that stretch it comes nearest at 0.36 eV, where ε is −107 + 145i along a, −32 + 119i along b and 36 + 93i along c.", "The remaining notes are on the crystal's structure and ground state.", "Another structure of this formula, one built by analogy with a form of LaEuCu₂, in space group P2_1/m, lies 28 meV per atom below the crystal."]}, "run_times": {"this_property": ["r²SCAN single point with independent-particle optics (4 atoms, 576 k-points, 76 bands, k·p interpolation between the k-points): 86 s on 4 vCPUs (AMD EPYC)."]}}